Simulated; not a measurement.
{"formula": "CoNb2O6", "space_group": "Pbcn", "property": "relaxed structure and ground state", "method": {"name": "PBE+D3", "program": "dft", "in_general": "The crystal is relaxed with density functional theory in a plane-wave PAW code, using PBE+D3, with spin. That is PBE, a GGA functional, with the D3(BJ) correction for dispersion forces. DFT starts from a learned potential's guess (PET-MAD or PET-OMat) where that lies near the starting structure, and from the starting structure too where the guess goes far. A few collinear magnetic orders are tried wherever a moment survives, and the relaxation keeps the starting symmetry unless such an order lowers it. All this is at 0 K, for perfectly ordered crystals, without zero-point energy, spin–orbit coupling or a Hubbard U."}, "caution": "Some of these results are doubtful; see the notes after them.", "values": {"volume_Å3_per_atom": 11.34, "density_g_per_cm3": 5.55, "formation_energy_eV_per_atom": -2.233, "band_gap_eV": 0.35, "least_direct_gap_eV": 0.35, "magnetic_order": "ferromagnetic", "net_spin_moment_μB_per_formula_unit": 3.0, "largest_atomic_spin_moment_μB": 2.44}, "structure": {"cell": {"a": 14.122, "b": 5.739, "c": 5.036}, "sites": [["Co", "4c", 0, 0.1526, 0.25], ["Nb", "8d", 0.1596, 0.3194, 0.7431], ["O", "8d", 0.0785, 0.1192, 0.9096], ["O", "8d", 0.0946, 0.3922, 0.4181], ["O", "8d", 0.2447, 0.3776, 0.0729]], "relaxed_in": "PBE+D3", "starting_structure": "a measured one from the Crystallography Open Database", "before_relaxation": {"space_group": "Pbcn", "cell": {"a": 14.148, "b": 5.712, "c": 5.045}, "sites": [["Co", "4c", 0, 0.1818, 0.25], ["Nb", "8d", 0.1616, 0.3242, 0.7445], ["O", "8d", 0.0753, 0.1153, 0.8884], ["O", "8d", 0.0952, 0.3966, 0.4329], ["O", "8d", 0.2477, 0.3762, 0.0693]]}}, "measured": ["Measured at an unlisted temperature: a = 14.148 Å, b = 5.712 Å and c = 5.045 Å (Weitzel, Zeitschrift für Kristallographie 144, 238, 1976; COD 8103680). The relaxed volume is 0.1% larger. In the measured cell, the relaxed fractional coordinates put every atom within 0.17 Å of its measured place."], "notes_on_the_results": {"notes": ["Relaxed CoNb₂O₆: space group Pbcn, 36 atoms in the primitive cell, 11.34 Å³ per atom, 5.55 g/cm³", "Neighbours: Co has 6 O (2 at 2.05, 2 at 2.08 and 2 at 2.10 Å) [CoO₆ octahedron, angles 83 to 98°]. Nb has 6 O at 1.83 to 2.28 Å [NbO₆ octahedron, uneven bonds, angles 76 to 106°]. O1 has 1 Nb at 1.83 Å and 2 Co at 2.05 and 2.08 Å. O2 has 2 Nb at 1.92 and 2.09 Å and 1 Co at 2.10 Å. O3 has 3 Nb (1 at 1.96, 1 at 2.08 and 1 at 2.28 Å). The shortest Co–Co distance is 3.07 Å, Nb–Nb 3.26 Å and Co–Nb 3.49 Å.", "Formation energy: −2.233 eV per atom, from ferromagnetic hcp Co (space group P6_3/mmc), bcc Nb (space group Im-3m) and O₂ molecules.", "D3's coefficients for Co aren't steady in this crystal. As its lengths go from 85% to 102%, their change moves D3's energy by 12.8 meV per atom, by the program s-dftd3. In our tests of HSE06+D3, crystals in which it moved by over 8 meV per atom typically came out 2% larger in volume than in r²SCAN+rVV10, and others 3% smaller. So this cell and its energy may be false.", "Magnetism: undecided, since the lowest states are too close to rank with confidence. One has opposed spins and no net moment, and the results here are for another, which is ferromagnetic, with a net moment of 3.00 μB per formula unit (μ₀M = 0.343 T). The moments within atomic spheres, whose radii are about 0.4 of each atom's shortest bond and so grow with it, are Co 2.44, O1 0.07, O2 0.04 μB.", "No state is clearly lower than this one, of those found from 12 collinear starts. On the structure relaxed from parallel spins, rougher runs with fewer k-points give the states these energies in meV per Co, by the share of Co–Co pairs that are opposed: none at 3.07 Å, all at 4.72 Å, all at 5.74 Å and half at 7.58 Å, −0.7; none at 3.07 Å, none at 4.72 Å, none at 5.74 Å and all at 7.58 Å, −0.2; none at 3.07 Å, none at 4.72 Å, none at 5.74 Å and half at 7.58 Å, −0.1; parallel, 0; all at 3.07 Å, all at 4.72 Å, none at 5.74 Å and none at 7.58 Å, +9.3. With the full k-points, and relaxed only where that promised a gain, the best other state lies 0.7 meV per Co lower. That is within these runs' error, and here parallel spins are shown. The gap depends on the order: in PBE+D3 and on the same k-points, the other state, with opposed spins and no net moment, has a gap that is 0.12 eV wider. The list leaves out further states, from +0.9 up.", "Band gap (PBE+D3): 0.35 eV, direct, at Γ. Both edges belong to the minority spin."], "on_the_method": {"caveats": ["D3's coefficients for Co aren't steady in this crystal. As its lengths go from 85% to 102%, their change moves D3's energy by 12.8 meV per atom, by the program s-dftd3. In our tests of HSE06+D3, crystals in which it moved by over 8 meV per atom typically came out 2% larger in volume than in r²SCAN+rVV10, and others 3% smaller. So this cell and its energy may be false.", "D3's coefficients change steeply with this crystal's size, which may have given it a false cell, energy, modulus or magnetic order."]}}, "run_times": {"this_calculation": ["The learned potential PET-OMat, first guess at the structure, which DFT may not use (36 atoms): 11 s on 4 vCPUs (Intel Xeon).", "PBE+D3 single point, 7 runs (36 atoms): from 12 s (32 k-points, light settings) to 56 s (32 k-points, spin-polarised, light settings) on 4 vCPUs, summing to 3.8 min.", "PBE+D3 single point, 12 runs (spin-polarised): from 10 s (36 atoms, 32 k-points, light settings) to 56 s (72 atoms, 48 k-points) on 16 vCPUs, summing to 6.4 min.", "PBE+D3 relaxation, 4 runs: from 13 s (36 atoms, 100 k-points, 3 steps) to 60 s (72 atoms, 30 k-points, spin-polarised, 6 steps) on 16 vCPUs, summing to 2.1 min.", "PBE+D3 single point with band energies, 2 runs (36 atoms, 96 k-points, spin-polarised): 41 s (bands at 86 k-points) and 78 s (bands at 4 k-points) on 16 vCPUs.", "s-dftd3, D3 dispersion energies at several volumes (36 atoms): 1 s on 4 vCPUs (AMD EPYC).", "Together these used 3.1 vCPU-hours."]}}